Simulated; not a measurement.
{"formula": "CsRb2Ga3F12", "space_group": "R-3m", "property": "effective masses", "method": {"name": "r²SCAN without spin–orbit coupling or phonons, as the bare bands' conductivity masses, averaged over each edge's carriers at 300 K", "program": "The DFT code and BoltzTraP2 26.3.1", "known_error": "We have no test on bands as narrow as its holes', whose masses depend strongly on the functional, and whose real carriers often hop as small polarons, while in our tests the electrons' masses of 12 semiconductors were 8% off HSE06's."}, "notes": ["A carrier's mass is the harmonic mean over directions.", "The distance to the next band is the least at one k-point, among the states within 0.1 eV of the edge.", "Coordinates of k are in the reciprocal axes of the conventional cell.", "The remaining notes are on the crystal's structure and ground state.", "The gap of a halide in r²SCAN is typically 25 to 35% too narrow, by our tests."], "caution": "Some of these results are doubtful; see the notes after them.", "structure": {"cell": {"a": 7.355, "c": 18.734}, "sites": [["Cs", "3a", 0, 0, 0], ["Rb", "6c", 0, 0, 0.3788], ["Ga", "9d", 0.5, 0, 0.5], ["F", "18h", 0.1275, 0.8725, 0.1479], ["F", "18h", 0.134, 0.866, 0.739]], "relaxed_in": "r²SCAN", "starting_structure": "a calculated one from the Alexandria database"}, "values": {"electron_mass_mₑ": 0.55, "electron_masses_by_direction_mₑ": {"in the ab plane": 0.53, "along c": 0.61}, "electron_density_of_states_mass_mₑ": 0.55, "effective_density_of_conduction_states_at_300_K_per_cm3": 1e+19, "conduction_bottom_at": "Γ", "distance_to_the_next_conduction_band_eV": 3.0, "hole_mass_mₑ": 12, "hole_masses_by_direction_mₑ": {"in the ab plane": 9.2, "along c": 31}, "hole_density_of_states_mass_mₑ": 21, "effective_density_of_valence_states_at_300_K_per_cm3": 2.3e+21, "valence_top_at": "zone-boundary point k = (0, 0.5, 1)", "distance_to_the_next_valence_band_eV": 0.0}, "ground_state": {"method": "r²SCAN", "program": "dft", "energy_above_hull_meV_per_atom": 31, "magnetic_order": "none"}, "notes_on_the_results": {"notes": ["With spin–orbit coupling the valence top is at Γ, so the holes' masses may differ from these."]}, "run_times": {"this_property": ["r²SCAN single point with band energies, 2 runs (18 atoms, 3×3×3 k-mesh): 11 s (bands at 1 k-point) and 23 s (bands at 32 k-points) on 4 vCPUs (Intel Xeon).", "r²SCAN single point with band energies, 4 runs (18 atoms, 3×3×3 k-mesh): from 19 s (bands at 191 k-points) to 39 s (bands at 269 k-points) on 16 vCPUs (Intel Xeon), summing to 2.0 min.", "BoltzTraP2, band interpolation and Boltzmann transport (18 atoms, 10 bands, 452 irreducible k-points): 3 s on 4 vCPUs (AMD EPYC).", "Together these used 34 vCPU-minutes."]}}